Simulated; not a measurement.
{"formula": "PbHgNpCl6", "space_group": "P-31c", "property": "effective masses", "method": {"name": "r²SCAN+rVV10 without spin–orbit coupling or phonons, as the bare bands' conductivity masses, averaged over each edge's carriers at 300 K", "program": "The DFT code and BoltzTraP2 26.3.1"}, "notes": ["A carrier's mass is the harmonic mean over directions.", "The distance to the next band is the least at one k-point, among the states within 0.1 eV of the edge.", "A density-of-states mass is that of one band with both spins which would hold as many carriers.", "The moments are held in their order, which a real crystal may have lost at 300 K. Another order, even of nearly the same energy, can halve or double a heavy mass.", "Values are capped at 50 mₑ. A heavier mass is only rough, and the interpolation's noise can make it far too light.", "In reality an actinide's 5f bands are much changed by spin–orbit coupling and by correlation, which are left out, so the figures for any edge that is made of them are only a rough guide.", "The remaining notes are on the crystal's structure and ground state.", "A partly filled 5f shell has several states in r²SCAN, and a calculation can end in one that is up to 0.1 eV per atom above the lowest, with another gap and another ranking of the magnetic orders.", "The ground state's moments on neptunium are the spins alone, without the orbital moments that spin–orbit coupling brings. The real moments on neptunium, and their order, may be quite different, or they may vanish.", "r²SCAN puts the filled 5f levels of neptunium too high and the empty ones too low, so the real gap may be much wider than r²SCAN's, as it was by 1.5 to 2 eV in our tests of three dioxides.", "r²SCAN+rVV10 can choose the wrong magnetic order, or give one to a crystal that really has none."], "caution": "Some of these results are doubtful; see the notes after them.", "structure": {"cell": {"a": 7.386, "c": 13.378}, "sites": [["Pb", "2c", "1/3", "2/3", 0.25], ["Hg", "2b", 0, 0, 0], ["Np", "2d", "2/3", "1/3", 0.25], ["Cl", "12i", 0.0274, 0.3972, 0.6365]], "relaxed_in": "r²SCAN+rVV10", "starting_structure": "a calculated one from the Alexandria database"}, "values": {"electron_mass_mₑ": "over 50", "electron_masses_by_direction_mₑ": {"in the ab plane": "over 50", "along c": "over 50"}, "electron_density_of_states_mass_mₑ": 18, "effective_density_of_conduction_states_at_300_K_per_cm3": 2e+21, "conduction_bottom_at": "M", "distance_to_the_next_conduction_band_of_its_spin_eV": 0.0, "distance_to_the_conduction_bottom_of_the_other_spin_eV": 0.54, "hole_mass_mₑ": 5.6, "hole_masses_by_direction_mₑ": {"in the ab plane": 5.0, "along c": 7.6}, "hole_density_of_states_mass_mₑ": 2.8, "effective_density_of_valence_states_at_300_K_per_cm3": 1.2e+20, "valence_top_at": "Γ", "distance_to_the_next_valence_band_of_its_spin_eV": 0.0, "distance_to_the_valence_top_of_the_other_spin_eV": 0.05}, "ground_state": {"method": "r²SCAN+rVV10", "program": "dft", "energy_above_hull_meV_per_atom": 178, "magnetic_order": "ferromagnetic", "kind_of_order_is_decided_in_this_method": false}, "notes_on_the_results": {"notes": ["Electrons, whose edge lies at M: 51 mₑ in the ab plane and 60 along c, with a harmonic mean of 54. Their density-of-states mass, that of one band with both spins which would hold as many carriers as all their valleys do, is 18.4 mₑ. At the edge's own wavevector, the next band of its spin lies 0.03 eV higher. Among the states within 0.1 eV of the edge, that vertical distance falls to zero. The other spin's edge lies about 0.54 eV higher.", "The gap of these bands, 0.71 eV, is well under HSE06's, 1.41, so their edges may be other states than the real ones, or have other shapes.", "A check of the slopes at some points suggests that the interpolation makes the electrons about 8% too heavy.", "The remaining notes are on the crystal's structure and ground state.", "The crystal's relaxation moved far from the starting structure.", "The crystal's strongest bonds, judged by their lengths, formed layers before its relaxation, and now form a three-dimensional network.", "The magnetic order is undecided, since the lowest states are too close to rank with confidence. The spins lie 7.4 Å or more apart and hardly couple, so they would be paramagnetic at all but the lowest temperatures."], "on_the_method": {"known_error": "We have no test on magnets or on bands as narrow as its electrons' and holes', whose masses depend strongly on the functional, and whose real carriers often hop as small polarons."}}, "run_times": {"this_property": ["r²SCAN+rVV10 single point with band energies, 6 runs (18 atoms, 75 k-points, spin-polarised): from 39 s (bands at 1 k-point) to 2.1 min (bands at 320 k-points) on 16 vCPUs, summing to 7.5 min.", "BoltzTraP2, band interpolation and Boltzmann transport (18 atoms, 12 bands, 80 irreducible k-points): 4 s on 4 vCPUs (AMD EPYC).", "Together these used 2.0 vCPU-hours."]}}